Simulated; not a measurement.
{"formula": "RbTl2InBr6", "space_group": "R-3", "property": "relaxed structure and formation energy", "method": {"name": "r²SCAN+rVV10", "program": "our DFT code"}, "notes": ["The values with spin–orbit coupling rest on a further run, with no atom moved. All the others leave it out. In our tests on six compounds, our DFT code and VASP differed by 0.01 eV per atom on average in the coupling's effect on the formation energy.", "The hull is built from a list of measured and predicted phases of these elements, in the same method. Most of those were relaxed by a learned potential and then loosely by DFT, which in a few left the potential's cell as it was.", "Without spin–orbit coupling, which lowers free atoms of Tl, Pb, Bi and Po, the cohesive energy is too high.", "The formation energy is relative to bcc Rb, hcp Tl, fcc In and solid Br₂.", "Our list of phases has no other structure of this formula, so none was compared.", "Without spin–orbit coupling, the gap in r²SCAN+rVV10 of a halide of Tl or Pb is typically about 10% too narrow."], "structure": {"cell": {"a": 8.436, "c": 17.702}, "sites": [["Rb", "3a", 0, 0, 0], ["Tl", "6c", 0, 0, 0.2701], ["In", "3b", 0, 0, 0.5], ["Br", "18f", 0.0308, 0.2732, 0.5878]], "relaxed_in": "r²SCAN+rVV10", "before_relaxation": {"source": "a calculated one from the Alexandria database", "space_group": "R3", "cell": {"a": 8.187, "c": 20.83}, "sites": [["Rb", "3a", 0, 0, 0], ["Tl", "3a", 0, 0, 0.2046], ["Tl", "3a", 0, 0, 0.716], ["In", "3a", 0, 0, 0.5111], ["Br", "9b", 0.0095, 0.7398, 0.5927], ["Br", "9b", 0.0756, 0.372, 0.1065]]}}, "values": {"formation_energy_eV_per_atom": -1.165, "energy_above_hull_meV_per_atom": 49, "cohesive_energy_eV_per_atom": 2.87, "band_gap_eV": 3.17, "gap_is_direct": false, "least_direct_gap_eV": 3.31, "density_g_per_cm3": 4.97, "volume_Å3_per_atom": 36.37, "magnetic_order": "none", "formation_energy_with_spin_orbit_eV_per_atom": -1.127, "band_gap_with_spin_orbit_eV": 3.14, "least_direct_gap_with_spin_orbit_eV": 3.26, "dimensions_of_bonding": 3, "is_polar": false, "nearest_neighbours_Å": {"In–Br": 2.68, "Rb–Br": 3.32, "Tl–Br": 3.33}, "neighbours": {"Rb": "6 Br at 3.32 Å", "Tl": "6 Br (3 at 3.33 and 3 at 3.37 Å)", "In": "6 Br at 2.68 Å [InBr₆ octahedron]", "Br": "1 In at 2.68 Å, 1 Rb at 3.32 Å and 2 Tl at 3.33 and 3.37 Å"}, "lowest_mixture_of_other_formulas": [{"formula": "Tl3InBr6", "space_group": "P4_2/m", "share_of_atoms": 0.667, "formation_energy_eV_per_atom": -0.996, "structure_is_by_analogy": true}, {"formula": "Rb3InBr6", "space_group": "Pnma", "share_of_atoms": 0.333, "formation_energy_eV_per_atom": -1.648, "structure_is_by_analogy": true}], "energy_above_that_mixture_meV_per_atom": 49}, "notes_on_the_results": {"notes": ["DFT reaches this structure both by itself and after a learned potential has taken the relaxation's first steps. No distortion of lower symmetry was looked for, except any that an order of spins or orbitals brings, so the crystal may be unstable against one.", "The crystal's relaxation began in space group R3 with 10 atoms in the primitive cell, and ended within 0.03 Å of the higher symmetry of space group R-3.", "Through its 6 Br, Tl shares a face with 1 In, edges with 3 Tl, and corners with 3 In. Through its 6 Br, In shares faces with 2 Tl, and corners with 6 Tl. That count leaves out Rb.", "No moments survive from a start with parallel spins.", "The band gap is indirect, from the zone-boundary point k = (0, 0, 1.5) to Γ. The least direct gap lies at Γ. Here k is in the reciprocal axes of the conventional cell."], "on_the_method": {"known_error": "On compounds with a large volume per atom in our tests, it missed measured formation enthalpies by 0.06 eV per atom and volumes by 1.7% on average. Its competing phases and elements may have used any of our builds. Put on one zero, their energies agreed within 0.13 meV per atom in nine of ten, but about one magnetic run in fifty ended in another state."}}, "run_times": {"relaxation_and_ground_state": ["The learned potential PET-MAD, first guess at the structure, which DFT may not use (10 atoms): 15 s on 4 vCPUs (AMD EPYC).", "Our DFT code, r²SCAN+rVV10 single point, 3 runs (10 atoms, 3×3×3 k-mesh): from 9 s to 21 s (spin-polarised) on 4 vCPUs (Intel Xeon), summing to 44 s.", "Our DFT code, r²SCAN+rVV10 relaxation, 4 runs (10 atoms): from 11 s (3×3×3 k-mesh, 2 steps) to 54 s (3×3×3 k-mesh, 12 steps) on 4 vCPUs (Intel Xeon), summing to 1.7 min.", "Our DFT code, r²SCAN+rVV10 relaxation (10 atoms, 5×5×5 k-mesh, 2 steps): 10 s on 16 vCPUs (Intel Xeon).", "Our DFT code, r²SCAN+rVV10 single point with band energies (10 atoms, 3×3×3 k-mesh, bands at 47 k-points): 13 s on 16 vCPUs (Intel Xeon).", "Our DFT code, r²SCAN+rVV10 single point with band energies (10 atoms, 3×3×3 k-mesh, bands at 6 k-points): 11 s on 4 vCPUs (Intel Xeon).", "Our DFT code, r²SCAN+rVV10+SOC single point with band energies (10 atoms, 3×3×3 k-mesh, bands at 9 k-points): 5 s on 16 vCPUs (AMD EPYC).", "Together these used 19 vCPU-minutes."]}}